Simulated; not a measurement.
{"title": "SiH₂ leaving (*Si)(*SiH)SiH₂, on Si(110), with one H on each top Si atom (after 1 H₂)", "sort": "desorption of a product", "process": "chemical etching, by neutral molecules or atoms in a vacuum, with no ions, light or solvent", "equation": "(*Si)(*SiH)SiH₂ → the surface without it + SiH₂(g)", "notation": "A star marks an atom that is bound to the rest of the solid, a dot a dangling bond, and (g) one molecule or atom in the gas.", "surface": "Si(110), with one H on each top Si atom. The surface had already been through (*Si)(*SiH)₂SiH + H₂(g) → (*Si)(*SiH)SiH₂ + *SiH₂. Each earlier step gave the lowest such product that a search found, whatever its barrier.", "series": [{"series": "A surface atom desorbs with its end groups (the atom's end groups: H₂; the atom's bonds to the solid: 2; the earlier steps: 1 × H₂; what leaves with it: H₂)", "what_changes": "the surface and its site", "here": "Si(110), with one H on each top Si atom; site 1; (*Si)(*SiH)SiH₂"}], "method": {"slab": "The slab was cut from the bulk crystal, with 5 atomic layers and an H-capped back. The lowest layer and its H are held. For this record DFT relaxed all but the 24 held atoms of the slab's 86 (Si₆₀H₂₆), in a periodic cell of 11.53 by 10.87 Å at 90° (1.25 nm²) that is 25 Å high. The cell's sides and the held atoms' places were set beforehand, with our DFT code, another plane-wave PAW code.", "dft": "Plane-wave PAW DFT in VASP 6.6.1, with a cutoff of 500 eV, a 2×2 mesh of k-points shifted from Γ by 0.5 and 0.5 of a step, Gaussian smearing of 0.01 eV and a dipole correction. Each gas is one molecule in a box, at the same cutoff. The PAW datasets are VASP's H_GW and Si, whose projectors are applied in real space on slabs. Structures were converged on r²SCAN+rVV10's own forces, to 0.03 eV/Å unless a doubt says otherwise, by our optimiser, in which a learned potential only chooses the next point. Each energy is then a single point from a fresh start, with its total moment held at a whole number. Where a closed shell on a slab had orbitals that polarise easily, or a narrow gap, a start with opposed moments was tried too, and a triplet if that won, if the gap was narrow or, in r²SCAN+rVV10, if one atom had filled and empty levels close together. A molecule with a small gap was tried at other total moments. Other methods began from r²SCAN+rVV10's moments, and on a slab kept an open shell's total. The lowest state is given, and that search can miss a lower one. The values in HSE06-D3(BJ), rev-vdW-DF2 and RPBE are such single points on r²SCAN+rVV10's structures, and not those methods' own minima or saddles. RPBE has no dispersion term, so can put a state that dispersion binds, as it does a large adsorbed molecule, far too high. Short launches in RPBE start each run, seed its spins, and print the charges of r²SCAN+rVV10's orbitals, which they then hold still. Their energies and forces, of which VASP can warn, aren't used. HSE06's exact exchange is on VASP's coarser grid (PRECFOCK = Fast), which by an estimate puts about 1% of such cases off by 0.02 to 0.05 eV, or over 10% of a small value.", "search": "Paths were searched with the potential PET-MAD (PET-MAD-S 1.6, learned from r²SCAN without spin), with D3(BJ) added. From 2 choices of reacting atoms it relaxed 240 poses with the bonds half made, tried to climb from 4 of them to saddles, and drove the bonds from 30 other starts, and found 6 paths, repeats included. The choices were of these sorts: directly; with its two neighbours drawn together. 2 of the lowest paths were then tried in DFT. The record gives the lowest, preferring those without side reactions. A lower path, or another reaction altogether, may exist. Beside those counts, a second search from 23 new starts, with another learned potential, offered DFT one further path. The lowest product was also sought by a second search, from new starts.", "clusters": "A value “on a cluster” is the slab's in HSE06-D3(BJ), plus the named method's less HSE06-D3(BJ)'s on H18Si11, which is cut from each structure around the reacting atoms, with H on its 14 cut bonds. A gas is its own cluster. Those runs are PySCF's, all-electron and scalar-relativistic (X2C), with density fitting and no counterpoise correction. The functionals are in x2c-TZVPPall with added diffuse functions, and the VV10 and rVV10 terms are evaluated on densities that were converged without them. Whatever the cluster leaves out, such as most of a molecule's binding by dispersion, stays the hybrid's. As a test of the cut, the change from r²SCAN+rVV10 to HSE06-D3(BJ) in the reaction energy differs by 0.16 eV between cluster and slab, or 5% of that value. In six steps of deposition, ωB97M-V's values on a cluster lay a mean 0.07 eV (6%) from its values on the whole slab in our DFT code, mostly binding more, and 0.19 eV (25%) for one adsorption.", "zero_point_terms": "They are harmonic, from the vibrations of 12 atoms at and around the reacting bonds, with all the others held. DFT's are from central differences of 0.03 Å, which soften the turning of an X–H, so that a free H₂'s or HF's reads up to about 200i cm⁻¹. "}, "known_errors": ["Against seven measured activation energies of eliminations from silanes, halodisilanes and germanes in the gas, r²SCAN+rVV10 with zero-point terms was off by 0.18 eV on average (8%), and missed our mark on the changes between like reactions (0.28 eV off, or about 100% of their mean size). On those molecules ωB97M-V (7%) and CCSD(T) (5%) met our marks. Taking SiF₂, SiCl₂, GeCl₂ or GeBr₂ out of a whole dimer on a perfect (100) terrace needed about twice the energy that their measured desorption temperatures imply (2.1 eV or 93% more, for an assumed prefactor of 10¹⁴ per second), which missed our mark, so a real face probably loses them by another route. These checks, and any counts of repeated searches, are from calculations in our DFT code, another code. The quickest 26 of 28 steps that were searched afresh in both codes had the same sort of outcome, though in one a search found only a part of the path. Their r²SCAN+rVV10 barriers and other energies differed by a mean 0.018 eV (under 2%), and by at most 0.05 eV but for two reaction energies (0.13 and 0.28 eV), whose searches probably found different products. The other 2 weren't compared.", "In a random 44 steps with a whole barrier, a harder search from another seed moved that by a mean 0.04 eV (3%), and lowered no highest saddle by over 0.05 eV, but in two it found only a barrier 0.3 or 0.5 eV (5 or 48%) higher. Of eight with a partial or stray path, it lowered one by 1.05 eV (75% of those barriers' mean). Of 11 with no barrier, it gave a saddle in one. ", "Energies are electronic ones, extrapolated to no smearing, with no zero-point, thermal or entropy terms and no spin–orbit coupling. They hold for this slab and coverage, and the slab's size wasn't varied for this case.", "A surface that earlier steps prepared may not be in its lowest form. ", "An earlier step can leave the site far uphill, by up to 4 eV on diamond and SiC and about 1 eV on H-ended (110) faces of Si and Ge. The next step can relieve that strain, which may then be half or more of its reaction energy."], "reacting_bonds": {"mechanism_searched": "The reacting Si atom and its H₂ are drawn away from every atom that holds them.", "site_and_mechanism": "directly", "bonds_to_break": ["Si49–Si46", "Si49–Si56"]}, "outcome": "No saddle was found. The atoms were dragged into the product's bonding, and fell out of it when they were let go. So as far as it was followed, the step needs only the rise to the products apart. The rest of the way to the gas wasn't calculated.", "values": [{"quantity": "rise with no saddle", "definition": "The energy of the products apart less that of the surface before the step. r²SCAN+rVV10 found no saddle on the way. The other methods didn't test for one.", "eV": {"r²SCAN+rVV10": 3.4, "HSE06-D3(BJ)": 3.55, "rev-vdW-DF2": 3.03, "RPBE": 2.37, "ωB97M-V on a cluster": 3.24}, "agreement": "The slab's 3 methods with dispersion span 0.52 eV, or 15% of r²SCAN+rVV10's value.", "zero_point_term_to_add_eV": {"r²SCAN+rVV10": -0.19}}, {"quantity": "reaction energy", "definition": "The energy of the products apart less that of the surface before the step. It's negative where the step releases energy. The surface after is the lowest of 2 relaxed forms.", "eV": {"r²SCAN+rVV10": 3.4, "HSE06-D3(BJ)": 3.55, "rev-vdW-DF2": 3.03, "RPBE": 2.37, "ωB97M-V on a cluster": 3.24}, "agreement": "The slab's 3 methods with dispersion agree on the sign, and span 0.52 eV, or 15% of r²SCAN+rVV10's value. RPBE, without dispersion, has the same sign as r²SCAN+rVV10.", "zero_point_term_to_add_eV": {"r²SCAN+rVV10": -0.19}}], "notes": ["A separate search over sites and conformers found no product of this equation alone that lies more than 0.05 eV below this path's."], "states": {"about": "All of these are r²SCAN+rVV10's, unless a key names another method. An atom's number is its place in the cell, and a bonded neighbour is any atom within about 1.3 times the sum of the covalent radii, which at a saddle can be a mere contact. Energies count from the surface before the step, with any arriving gas far away. Stiff vibrations are the harmonic ones above 1300 cm⁻¹, of the atoms around the reacting bonds alone. A slab's gap and edges are those of the whole thin slab at its k-points, surface states and underside included, so they aren't the material's own. Those points omit Γ, so they can overstate even the slab's gap, and serve only to compare states. Where a molecule has no bound empty level, its LUMO is a state of its box. The dipole is the whole cell's, and is positive where its positive end is on top. Bader's charges are left out where their basins were doubtful, and on a slab with covalent bonds between like atoms, where their signs can mislead. Hirshfeld's are on another scale, and are usually several times smaller. ", "in_order": [{"state": "the surface before the step", "is": "a minimum", "energy_eV": 0.0, "lengths_Å": {"Si49–Si46": 2.34, "Si49–Si56": 2.35}, "stiff_vibrations_per_cm": [2147, 2154, 2204, 2222], "bonded_neighbours_Å": {"Si46": "Si49 2.34, Si39 2.34, Si37 2.35, Si28 2.35", "Si49": "H85 1.48, H73 1.49, Si46 2.34, Si56 2.35", "Si56": "H80 1.49, Si53 2.35, Si49 2.35, Si38 2.36"}, "hirshfeld_charges_e": {"Si46": 0.0, "Si49": 0.12, "Si56": 0.07}, "gap_eV": {"r²SCAN+rVV10": 2.07, "HSE06-D3(BJ)": 2.51}, "band_edges_from_the_vacuum_eV": {"r²SCAN+rVV10": {"highest_filled": -5.32, "lowest_empty": -3.25}, "HSE06-D3(BJ)": {"highest_filled": -5.56, "lowest_empty": -3.05}}, "dipole_e_Å": -0.01}, {"state": "the path's start", "is": "a minimum", "energy_eV": 0.0, "lengths_Å": {"Si49–Si46": 2.34, "Si49–Si56": 2.35}}, {"state": "the path's end", "is": "no minimum, but the point to which the atoms were dragged", "energy_eV": 2.13, "lengths_Å": {"Si49–Si46": 3.09, "Si49–Si56": 2.97}}, {"state": "the surface after the step", "is": "a minimum", "stiff_vibrations_per_cm": [2147, 2192], "bonded_neighbours_Å": {"Si46": "Si28 2.35, Si37 2.36, Si39 2.47, Si56 2.53", "Si56": "H80 1.49, Si53 2.35, Si38 2.40, Si46 2.53"}, "hirshfeld_charges_e": {"Si46": 0.02, "Si56": 0.09}, "gap_eV": {"r²SCAN+rVV10": 1.86, "HSE06-D3(BJ)": 2.29}, "band_edges_from_the_vacuum_eV": {"r²SCAN+rVV10": {"highest_filled": -5.33, "lowest_empty": -3.47}, "HSE06-D3(BJ)": {"highest_filled": -5.56, "lowest_empty": -3.27}}, "dipole_e_Å": 0.0, "other_bonds_since_the_reactants": "Si46–Si56 formed"}, {"state": "the leaving gas", "is": "a molecule of SiH₂", "stiff_vibrations_per_cm": [2037, 2038], "bonded_neighbours_Å": {"Si49": "H73 1.52, H85 1.52"}, "hirshfeld_charges_e": {"Si49": 0.22}, "homo_lumo_gap_eV": {"r²SCAN+rVV10": 2.24, "HSE06-D3(BJ)": 3.02}}]}, "structures": {"about": "Positions in Å of the reacting groups and the atoms that hold them, with the vacuum along +z. The minima and saddles are r²SCAN+rVV10's. The slab is periodic in its plane, so two bonded atoms may be printed a cell apart.", "the path's start": "Si28 5.76 4.08 11.06; Si37 3.81 1.30 12.94; Si38 3.88 6.77 12.98; Si39 7.67 1.35 12.95; Si46 5.73 2.66 12.94; Si49 5.35 3.59 15.05; Si53 1.92 4.10 14.86; Si56 3.87 5.40 14.90; H73 4.53 2.57 15.75; H80 3.90 6.25 16.12; H85 6.59 3.68 15.86", "the surface after the step": "Si28 5.74 4.09 11.01; Si37 3.81 1.34 12.91; Si38 3.97 6.66 12.96; Si39 7.55 1.56 13.09; Si46 5.52 2.96 13.05; Si53 2.12 3.95 14.76; Si56 4.30 4.75 14.37; H80 4.89 5.12 15.68"}, "run_times": ["search for the lowest product with the learned potential PET-MAD and D3(BJ), 2 runs (86 atoms): 94 to 257 s each on 16 vCPUs (AMD EPYC, Intel Xeon).", "relaxations with the learned potential PET-MAD and D3(BJ) (86 atoms): 156 s on 8 vCPUs (AMD EPYC).", "search for the step's paths with the learned potential PET-MAD and D3(BJ), 2 runs (86 atoms): 1,355 to 3,411 s each on 16 vCPUs (AMD EPYC).", "starts for a second search with the learned potential PET-MAD and D3(BJ), 2 runs (86 atoms): 125 to 208 s each on 8 vCPUs (AMD EPYC).", "searches for saddles and their ends with a learned potential, and not DFT, 2 runs (86 atoms): 59 to 124 s each on one shared H100.", "first guesses at the step's saddles with the learned potential PET-MAD and D3(BJ) (86 atoms): 172 s on 16 vCPUs (AMD EPYC).", "relaxations with a learned potential, and not DFT (83 atoms): 3 s on one shared H100.", "checks of the proposed structures with the learned potential PET-MAD and D3(BJ) (86 atoms): 41 s on 8 vCPUs (AMD EPYC).", "single points on a second search's paths with the learned potential PET-MAD and D3(BJ) (86 atoms): 30 s on 4 vCPUs (AMD EPYC).", "single points of a molecule or a capped cluster in HSE06-D3(BJ), ωB97M-V, r²SCAN+rVV10, in a triple-zeta basis, in PySCF, 2 runs (26 to 29 atoms): 286 to 323 s each on 16 vCPUs (AMD EPYC, Intel Xeon).", "single points of a molecule or a capped cluster in HSE06-D3(BJ), ωB97M-V, r²SCAN+rVV10, in a triple-zeta basis, in PySCF (3 atoms): 5 s on 8 vCPUs (AMD EPYC)."]}